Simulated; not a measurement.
{"formula": "Cu3Nb(PO4)4", "space_group": "Pm", "property": "phonon spectrum", "method": {"name": "harmonic phonons by finite displacements in r²SCAN", "program": "Our DFT code for the forces and phonopy 4.13 for the interpolation, with our own scripts for the force constants and sums", "known_error": "In our tests of r²SCAN, 11 of 136 crystals with a measured structure had an imaginary mode, and in 7 crystals whose lowest mode was at 20i to 73i cm⁻¹, VASP's lay within 9 cm⁻¹ of it."}, "notes": ["The force constants are from frozen waves at 8 distinct wavevectors, on a superlattice that is at least 10 Å across.", "The electrons are smeared by 0.15 eV, which weakens any anomaly that comes from the Fermi surface.", "The zone's boundary is listed only where a wave doubles the cell.", "The forces are those of its calculated ferrimagnetic order at 0 K.", "The k-points can move a metal's low modes far: in our tests a denser mesh raised one by half in one metal, and made a large imaginary one real in another.", "The spectrum is that of this magnetic state, and weak moments that the real metal lacks could hide an instability.", "The dispersion's lines are in the reciprocal axes of the conventional cell, and run from Γ up to the wave that doubles the primitive cell. A point with * is interpolated, which is least sure for the lowest branches, and can make a real mode imaginary.", "A negative frequency is an imaginary one.", "Wavevectors q are in the reciprocal axes of the conventional cell.", "The remaining notes are on the crystal's structure and ground state.", "Without a U, r²SCAN can turn an insulating oxide or halide with moments into a metal.", "r²SCAN can give a metal moments that are too large, or that the real one lacks, and can choose the wrong order."], "caution": "Some of these results are doubtful; see the notes after them.", "structure": {"cell": {"a": 5.089, "b": 6.046, "c": 9.878, "beta": 90.67}, "sites": [["Cu", "1a", 0, 0, 0], ["Cu", "1a", 0.2508, 0, 0.5017], ["Cu", "1b", 0.5049, 0.5, 0.8887], ["Nb", "1b", 0.8433, 0.5, 0.4101], ["P", "1a", 0.4479, 0, 0.8051], ["P", "1a", 0.8252, 0, 0.2937], ["P", "1b", 0.277, 0.5, 0.5952], ["P", "1b", 0.9589, 0.5, 0.0773], ["O", "1a", 0.1175, 0, 0.3247], ["O", "1a", 0.1502, 0, 0.8312], ["O", "1a", 0.4739, 0, 0.6493], ["O", "1a", 0.7639, 0, 0.1445], ["O", "1b", 0.2556, 0.5, 0.7445], ["O", "1b", 0.5606, 0.5, 0.5458], ["O", "1b", 0.6631, 0.5, 0.0623], ["O", "1b", 1.0028, 0.5, 0.2415], ["O", "2c", 0.1028, 0.2989, 0.0243], ["O", "2c", 0.115, 0.3109, 0.5226], ["O", "2c", 0.5926, 0.1991, 0.8673], ["O", "2c", 0.6933, 0.2065, 0.3639]], "relaxed_in": "r²SCAN", "starting_structure": "a calculated one from the Alexandria database"}, "values": {"has_imaginary_modes": true, "most_imaginary_frequency_cm-1": -82, "most_imaginary_at": "q = (1/2, 1/2, 1/2)", "highest_frequency_cm-1": 1233, "optical_frequencies_at_gamma_cm-1": [49, 74, 83, 98, 100, 115, 118, 119, 143, 152, 165, 167, 175, 182, 198, 206, 224, 225, 245, 247, 261, 268, 275, 290, 316, 316, 331, 337, 347, 348, 356, 383, 391, 403, 424, 436, 452, 492, 497, 498, 511, 521, 532, 558, 561, 566, 580, 585, 598, 603, 627, 655, 687, 833, 834, 896, 924, 963, 965, 988, 988, 1019, 1025, 1034, 1066, 1072, 1103, 1143, 1233], "frequencies_at_zone_boundary_cm-1": {"q = (1/2, 1/2, 1/2)": [-82, 35, 70, 87, 98, 109, 113, 116, 143, 147, 148, 154, 165, 168, 171, 189, 190, 198, 200, 212, 220, 239, 244, 248, 267, 277, 286, 292, 303, 311, 332, 335, 340, 354, 360, 362, 373, 382, 408, 481, 495, 501, 504, 512, 517, 524, 531, 556, 567, 577, 583, 612, 622, 623, 664, 685, 796, 873, 883, 894, 910, 917, 964, 978, 1012, 1020, 1043, 1073, 1104, 1110, 1133, 1194], "q = (1/2, 1/2, 0)": [-73, 27, 68, 95, 108, 115, 120, 121, 144, 147, 149, 157, 163, 166, 171, 180, 192, 195, 201, 205, 216, 240, 243, 249, 266, 270, 285, 297, 304, 311, 326, 326, 340, 340, 359, 361, 392, 395, 414, 477, 492, 502, 505, 517, 519, 524, 531, 553, 566, 576, 576, 616, 622, 622, 665, 684, 799, 873, 884, 892, 895, 932, 964, 980, 1012, 1019, 1042, 1075, 1103, 1110, 1134, 1194], "q = (0, 1/2, 1/2)": [-59, 33, 59, 69, 78, 94, 101, 111, 114, 132, 145, 159, 164, 171, 176, 188, 191, 201, 214, 218, 228, 228, 249, 254, 256, 266, 274, 304, 307, 319, 332, 335, 348, 356, 362, 369, 381, 387, 403, 474, 491, 502, 510, 518, 521, 528, 531, 563, 567, 575, 588, 600, 618, 620, 663, 678, 798, 872, 885, 914, 921, 929, 960, 977, 1020, 1020, 1043, 1051, 1060, 1101, 1133, 1207], "q = (0, 1/2, 0)": [-43, 52, 61, 65, 70, 93, 95, 109, 124, 132, 146, 159, 161, 167, 181, 187, 197, 198, 199, 220, 230, 243, 249, 255, 265, 272, 289, 292, 307, 323, 327, 330, 347, 350, 355, 363, 389, 393, 404, 474, 492, 501, 509, 520, 522, 528, 531, 555, 569, 576, 586, 600, 617, 619, 664, 679, 806, 876, 885, 895, 929, 944, 960, 981, 1012, 1020, 1043, 1051, 1062, 1100, 1134, 1210], "q = (0, 0, 1/2)": [36, 37, 42, 55, 66, 81, 87, 101, 115, 118, 126, 140, 156, 158, 170, 181, 185, 194, 204, 219, 228, 232, 241, 256, 266, 266, 286, 318, 335, 336, 339, 348, 355, 364, 374, 384, 394, 424, 436, 452, 493, 497, 502, 511, 521, 529, 557, 565, 566, 576, 592, 598, 600, 634, 653, 683, 827, 834, 896, 922, 961, 965, 985, 988, 1016, 1032, 1034, 1066, 1072, 1102, 1139, 1230], "q = (1/2, 0, 0)": [44, 55, 65, 72, 88, 94, 99, 112, 113, 126, 141, 144, 155, 174, 179, 181, 192, 194, 207, 212, 219, 228, 231, 232, 263, 285, 292, 310, 322, 329, 331, 335, 343, 356, 376, 387, 408, 431, 443, 451, 485, 497, 508, 511, 512, 532, 555, 559, 566, 572, 580, 607, 618, 632, 667, 689, 813, 833, 894, 910, 964, 970, 988, 989, 1007, 1026, 1064, 1068, 1096, 1117, 1143, 1201], "q = (1/2, 0, 1/2)": [49, 55, 58, 63, 77, 80, 87, 100, 106, 142, 146, 151, 161, 164, 166, 184, 191, 198, 211, 220, 223, 232, 237, 256, 262, 273, 285, 311, 324, 329, 331, 344, 355, 363, 372, 377, 381, 431, 443, 451, 493, 497, 504, 511, 512, 531, 555, 562, 566, 572, 582, 609, 620, 626, 666, 689, 811, 833, 894, 912, 964, 970, 987, 988, 1010, 1026, 1064, 1068, 1096, 1115, 1143, 1201]}, "dispersion_cm-1": {"(ζ, 0, 0)": {"ζ = 0": [0, 0, 0, 49, 74, 83, 98, 100, 115, 118, 119, 143, 152, 165, 167, 175, 182, 198, 206, 224, 225, 245, 247, 261, 268, 275, 290, 316, 316, 331, 337, 347, 348, 356, 383, 391, 403, 424, 436, 452, 492, 497, 498, 511, 521, 532, 558, 561, 566, 580, 585, 598, 603, 627, 655, 687, 833, 834, 896, 924, 963, 965, 988, 988, 1019, 1025, 1034, 1066, 1072, 1103, 1143, 1233], "ζ = 1/12*": [-10, 10, 21, 55, 74, 83, 99, 100, 115, 118, 120, 144, 153, 164, 167, 175, 182, 197, 206, 223, 225, 243, 246, 261, 262, 279, 290, 316, 317, 331, 337, 347, 348, 356, 382, 391, 404, 425, 436, 452, 491, 497, 498, 511, 520, 532, 558, 561, 566, 579, 586, 597, 606, 627, 656, 687, 831, 834, 896, 923, 963, 965, 988, 988, 1018, 1024, 1038, 1066, 1074, 1102, 1143, 1231], "ζ = 1/4*": [26, 28, 47, 71, 78, 84, 105, 106, 114, 121, 135, 148, 154, 164, 171, 178, 188, 192, 206, 218, 224, 233, 235, 247, 263, 283, 292, 320, 322, 324, 335, 343, 346, 356, 379, 388, 406, 428, 439, 451, 488, 497, 501, 511, 516, 532, 557, 561, 566, 575, 585, 600, 613, 630, 660, 688, 822, 833, 895, 916, 963, 967, 988, 989, 1013, 1024, 1057, 1065, 1091, 1101, 1142, 1218], "ζ = 1/2": [44, 55, 65, 72, 88, 94, 99, 112, 113, 126, 141, 144, 155, 174, 179, 181, 192, 194, 207, 212, 219, 228, 231, 232, 263, 285, 292, 310, 322, 329, 331, 335, 343, 356, 376, 387, 408, 431, 443, 451, 485, 497, 508, 511, 512, 532, 555, 559, 566, 572, 580, 607, 618, 632, 667, 689, 813, 833, 894, 910, 964, 970, 988, 989, 1007, 1026, 1064, 1068, 1096, 1117, 1143, 1201]}, "(0, ζ, 0)": {"ζ = 0": [0, 0, 0, 49, 74, 83, 98, 100, 115, 118, 119, 143, 152, 165, 167, 175, 182, 198, 206, 224, 225, 245, 247, 261, 268, 275, 290, 316, 316, 331, 337, 347, 348, 356, 383, 391, 403, 424, 436, 452, 492, 497, 498, 511, 521, 532, 558, 561, 566, 580, 585, 598, 603, 627, 655, 687, 833, 834, 896, 924, 963, 965, 988, 988, 1019, 1025, 1034, 1066, 1072, 1103, 1143, 1233], "ζ = 1/4*": [12, 24, 47, 88, 90, 96, 104, 108, 118, 127, 138, 140, 147, 155, 172, 180, 190, 200, 201, 219, 227, 239, 251, 254, 265, 276, 284, 307, 320, 333, 339, 344, 352, 355, 372, 383, 394, 403, 406, 457, 490, 497, 508, 512, 523, 530, 548, 557, 566, 578, 587, 600, 608, 626, 659, 682, 817, 862, 898, 913, 938, 950, 963, 990, 1012, 1028, 1040, 1052, 1071, 1103, 1139, 1221], "ζ = 1/2": [-43, 52, 61, 65, 70, 93, 95, 109, 124, 132, 146, 159, 161, 167, 181, 187, 197, 198, 199, 220, 230, 243, 249, 255, 265, 272, 289, 292, 307, 323, 327, 330, 347, 350, 355, 363, 389, 393, 404, 474, 492, 501, 509, 520, 522, 528, 531, 555, 569, 576, 586, 600, 617, 619, 664, 679, 806, 876, 885, 895, 929, 944, 960, 981, 1012, 1020, 1043, 1051, 1062, 1100, 1134, 1210]}, "(0, 0, ζ)": {"ζ = 0": [0, 0, 0, 49, 74, 83, 98, 100, 115, 118, 119, 143, 152, 165, 167, 175, 182, 198, 206, 224, 225, 245, 247, 261, 268, 275, 290, 316, 316, 331, 337, 347, 348, 356, 383, 391, 403, 424, 436, 452, 492, 497, 498, 511, 521, 532, 558, 561, 566, 580, 585, 598, 603, 627, 655, 687, 833, 834, 896, 924, 963, 965, 988, 988, 1019, 1025, 1034, 1066, 1072, 1103, 1143, 1233], "ζ = 1/24*": [-2, 4, 8, 49, 74, 83, 98, 100, 115, 118, 119, 143, 152, 165, 167, 175, 182, 198, 206, 224, 225, 245, 247, 261, 267, 275, 291, 315, 316, 332, 337, 347, 348, 356, 383, 391, 403, 424, 436, 452, 492, 497, 498, 511, 521, 532, 558, 561, 566, 580, 585, 598, 603, 627, 655, 687, 832, 834, 896, 924, 963, 965, 988, 988, 1019, 1025, 1034, 1066, 1072, 1103, 1143, 1233], "ζ = 1/4*": [22, 24, 35, 50, 67, 82, 94, 100, 115, 120, 122, 140, 156, 162, 169, 178, 181, 196, 206, 221, 227, 241, 243, 257, 264, 270, 296, 315, 317, 336, 343, 348, 353, 355, 383, 383, 400, 424, 436, 452, 493, 497, 500, 511, 521, 531, 558, 563, 566, 578, 588, 599, 602, 630, 654, 685, 830, 834, 896, 923, 962, 965, 987, 988, 1017, 1029, 1034, 1066, 1072, 1102, 1141, 1232], "ζ = 1/2": [36, 37, 42, 55, 66, 81, 87, 101, 115, 118, 126, 140, 156, 158, 170, 181, 185, 194, 204, 219, 228, 232, 241, 256, 266, 266, 286, 318, 335, 336, 339, 348, 355, 364, 374, 384, 394, 424, 436, 452, 493, 497, 502, 511, 521, 529, 557, 565, 566, 576, 592, 598, 600, 634, 653, 683, 827, 834, 896, 922, 961, 965, 985, 988, 1016, 1032, 1034, 1066, 1072, 1102, 1139, 1230]}}, "density_of_states": {"bin_width_cm-1": 100, "percent_of_modes": [8, 17, 13, 14, 6, 13, 7, 0, 4, 7, 7, 3, 1], "percent_imaginary": 0.6}, "mean_frequency_cm-1": null, "zero_point_energy_meV_per_atom": null, "vibrational_entropy_J_per_K_mol_atoms": null, "isochoric_heat_capacity_J_per_K_mol_atoms": null}, "ground_state": {"method": "r²SCAN", "program": "our DFT code", "energy_above_hull_meV_per_atom": 87, "magnetic_order": "ferrimagnetic", "kind_of_order_is_decided_in_this_method": false}, "notes_on_the_results": {"notes": ["The imaginary modes weren't calculated again with more k-points, although too few can make one where the bands are steep.", "There are imaginary modes at 4 of the 8 wavevectors that were calculated. The lowest calculated mode is 82i cm⁻¹ at q = (1/2, 1/2, 1/2). It has 52% of its kinetic energy on Cu and 39% on O. So in r²SCAN the crystal would distort at 0 K, but that functional can invent such a mode in a magnetic metal. In our test it gave a stable ferromagnet (hcp Co) a mode of about 250i cm⁻¹ in two codes, where PBEsol has a real one at 266 cm⁻¹.", "The sums over the modes don't count as values, since they need every mode to be real. With every imaginary mode, which is 0.6% of all, taken as a real one of the same size, the sums over the zone give a mean frequency of 475 cm⁻¹, a zero-point energy of 88.4 meV per atom, and at 298 K an entropy of 17.3 and a heat capacity of 16.5 J/(K·mol of atoms). The lowest gap in the spectrum runs from 634 to 653 cm⁻¹.", "It's calculated as a metal, without LO–TO splitting, so if the real crystal has a gap, the top of each band of modes may be too low.", "The remaining notes are on the crystal's structure and ground state.", "The magnetic order is undecided, since the lowest states are too close to rank with confidence."]}, "run_times": {"this_property": ["Our DFT code, r²SCAN single point, 365 runs (spin-polarised): from 38 s (24 atoms, 128 k-points) to 9.5 min (48 atoms, 64 k-points) on 16 vCPUs (Intel Xeon), summing to 16 h.", "phonopy, phonon spectrum and thermal properties from given force constants (24 atoms): 2 s on 4 vCPUs (AMD EPYC).", "phonopy, phonon density of states from given force constants (24 atoms): 2 s on 4 vCPUs (AMD EPYC).", "phonopy, phonon dispersion from given force constants (24 atoms): 2 s on 4 vCPUs (AMD EPYC).", "Together these used 256 vCPU-hours."]}}